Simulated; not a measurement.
{"formula": "Ca3Pt6Si2", "space_group": "Im-3m", "property": "relaxed structure and formation energy", "method": {"name": "r²SCAN", "program": "dft", "known_error": "On alloys and other crystals with few anions or none in our tests, it missed measured formation enthalpies by 0.05 eV per atom and volumes by 1.5% on average. Its competing phases and elements may have used any of our builds. Put on one zero, their energies agreed within 0.13 meV per atom in nine of ten, but about one magnetic run in fifty ended in another state."}, "notes": ["A learned potential took the relaxation's first steps, and DFT finished it. No distortion of lower symmetry was looked for, except any that an order of spins or orbitals brings, so the crystal may be unstable against one.", "In our tests the cohesive energies of 22 transition metals missed by 0.4 eV per atom on average, and a compound carries its elements' errors in proportion.", "The states at the Fermi level are averaged over about 0.1 eV.", "The formation energy is relative to fcc Ca, fcc Pt and diamond Si.", "Our list of phases has no other structure of this formula, so none was compared."], "structure": {"cell": {"a": 9.382}, "sites": [["Ca", "12e", 0.2965, 0, 0], ["Pt", "24h", 0, 0.3133, 0.3133], ["Si", "8c", 0.25, 0.25, 0.25]], "relaxed_in": "r²SCAN", "before_relaxation": {"source": "a calculated one from the Alexandria database", "space_group": "Im-3m", "cell": {"a": 9.448}, "sites": [["Ca", "12e", 0.2974, 0, 0], ["Pt", "24h", 0, 0.3138, 0.3138], ["Si", "8c", 0.25, 0.25, 0.25]]}}, "values": {"formation_energy_eV_per_atom": -0.996, "energy_above_hull_meV_per_atom": 71, "cohesive_energy_eV_per_atom": 5.51, "band_gap_eV": 0.0, "states_at_fermi_level_per_eV_per_atom": 0.3, "unenhanced_sommerfeld_coefficient_mJ_per_K2_per_mol_of_atoms": 0.7, "density_g_per_cm3": 10.84, "volume_Å3_per_atom": 18.77, "magnetic_order": "antiferromagnetic", "kind_of_order_is_decided_in_this_method": true, "net_moment_μB_per_formula_unit": 0.0, "dimensions_of_bonding": 3, "is_polar": false, "nearest_neighbours_Å": {"Pt–Si": 2.49, "Ca–Pt": 2.94}, "neighbours": {"Ca": "8 Pt (4 at 2.94 and 4 at 3.13 Å) and 4 Si at 3.35 Å", "Pt": "2 Si at 2.49 Å (141° apart), 4 Pt at 2.75 Å and 4 Ca (2 at 2.94 and 2 at 3.13 Å)", "Si": "6 Pt at 2.49 Å and 6 Ca at 3.35 Å [distorted icosahedron]"}, "shortest_distances_of_other_pairs_Å": {"Ca–Ca": 3.82}, "lowest_mixture_of_other_formulas": [{"formula": "CaPt2Si", "space_group": "Cmcm", "share_of_atoms": 0.727, "formation_energy_eV_per_atom": -1.082, "structure_is_from": "our own calculations"}, {"formula": "CaPt2", "space_group": "Fd-3m", "share_of_atoms": 0.273, "formation_energy_eV_per_atom": -1.024, "structure_is_from": "the Materials Project"}], "energy_above_that_mixture_meV_per_atom": 71}, "notes_on_the_results": {"notes": ["The hull is built from a list of measured and predicted phases of these elements, in the same method. Most of those were relaxed by a learned potential and then loosely by DFT, which in a few left the potential's cell as it was. Unlike the crystal, the competing phases and elements weren't searched for opposed orders of spins that no one atom holds, which could lower some of them.", "The relaxed crystal is itself among the listed phases, one from Alexandria.", "Each spin is spread over several atoms or lies between them. The spin density's absolute value adds up to 0.44 μB per formula unit, and the moments within atomic spheres, without their signs, to 0.08. The state that counts as parallel spins has a net moment of 0.44 μB per formula unit. DFT often gives a metal weak moments that the real one lacks, so this one's may not be real.", "Its bands and formation energy have no values with spin–orbit coupling, since the run with it ended with other moments than the run without, which may or may not be the coupling's doing. Those runs have no gap, with the coupling or without it."]}, "run_times": {"relaxation_and_ground_state": ["The learned potential PET-MAD, first guess at the structure, which DFT may not use (22 atoms): 20 s on 4 vCPUs (Intel Xeon).", "r²SCAN single point, 26 runs: from 11 s (22 atoms, 5×5×5 k-mesh, light settings) to 9.9 min (44 atoms, 108 k-points, spin-polarised) on 4 vCPUs, summing to 73 min.", "r²SCAN single point (44 atoms, 54 k-points, spin-polarised, light settings): 13 s on 16 vCPUs (Intel Xeon 6975P-C).", "r²SCAN single point (22 atoms, 5×5×5 k-mesh, spin-polarised, light settings): 5 s on one H100 GPU.", "r²SCAN relaxation (22 atoms, 5×5×5 k-mesh, spin-polarised, 6 steps): 16 s on 16 vCPUs (AMD EPYC).", "r²SCAN relaxation (22 atoms, 5×5×5 k-mesh, 4 steps): 44 s on 4 vCPUs (Intel Xeon Platinum 8259CL).", "r²SCAN single point with band energies (44 atoms, 108 k-points, bands at 19 k-points, spin-polarised): 5.1 min on 4 vCPUs (Intel Xeon).", "r²SCAN single point with density of states (44 atoms, 3×3×3 k-mesh, 6×6×6 k-mesh for the density of states, spin-polarised): 8.1 min on 4 vCPUs (Intel Xeon).", "r²SCAN+SOC single point with density of states (44 atoms, 3×3×3 k-mesh, 6×6×6 k-mesh for the density of states): 69 min on 16 vCPUs (Intel Xeon).", "Together these used 24 vCPU-hours and 5 s of an H100."]}}